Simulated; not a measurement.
{"formula": "Cs3AsSe4", "space_group": "Pnma", "property": "Bader charges", "method": {"name": "r²SCAN+rVV10, with Bader's analysis of the density", "program": "our DFT code", "known_error": "In our tests on over 100 crystals, our DFT code's and VASP's mean charges of an element differed by 0.01 e in the median, and by about 0.3 e at most, in perchlorates, where our DFT code's match a calculation with all the electrons."}, "notes": ["A Bader charge is not an oxidation state: in a salt it's usually smaller, and in an alloy it also counts how the atoms share the space.", "Our own script averages the atoms' charges, and gives any maximum of the density on a bond between two like atoms of a non-metal or metalloid to those atoms.", "The remaining notes are on the crystal's structure and ground state.", "The gap in r²SCAN+rVV10 is typically 20 to 30% too narrow, by our tests."], "values": {"mean_charges_e": {"Cs": 0.79, "As": 0.68, "Se": -0.76}, "mean_basin_volumes_Å3": {"Cs": 39.2, "As": 17.5, "Se": 41.2}}, "structure": {"cell": {"a": 9.973, "b": 11.903, "c": 10.132}, "sites": [["Cs", "4c", 0.1548, 0.25, 0.0959], ["Cs", "8d", 0.0389, 0.5391, 0.3018], ["As", "4c", 0.2277, 0.25, 0.5263], ["Se", "4c", 0.0143, 0.25, 0.4308], ["Se", "4c", 0.2088, 0.25, 0.7544], ["Se", "8d", 0.1606, 0.5878, 0.962]], "relaxed_in": "r²SCAN+rVV10", "starting_structure": "a calculated one from the Materials Project"}, "ground_state": {"method": "r²SCAN+rVV10", "program": "our DFT code", "energy_above_hull_meV_per_atom": 0, "magnetic_order": "none"}, "run_times": {"this_property": ["Our DFT code, r²SCAN+rVV10 single point with Bader charges (32 atoms, 36 k-points): 47 s on 16 vCPUs (AMD EPYC)."]}}